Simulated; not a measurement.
{"formula": "K3PS4", "space_group": "Pnma", "property": "orbital make-up of the electronic states", "method": {"name": "r²SCAN+rVV10, with Löwdin's projections of the states", "program": "our DFT code", "known_error": "In our tests on 61 crystals, our DFT code and VASP agreed within 0.05 eV on a centre and 1 point on a share nine times in ten, but another choice of orbitals often changes a share by 10 to 60% of itself, and typically moves a centre by 0.1 eV, or by 0.3 for an early metal's d and 0.7 for a metal's p."}, "notes": ["Our DFT code projects the states on free atoms' orbitals, made orthogonal by Löwdin's method, and our own script averages over energy, so counts and shares are approximate.", "A shell's centre is the mean energy of the middle 80% of its filled states, over all its element's atoms, and its marks are the means around their 10% and 90% points. Its count includes its share of the bonds, so a formally empty shell has one too.", "Energies are from the valence-band top, and states are counted down to −17 eV. A shell may have gaps between its marks, so its centre is a mean and needn't be a level. Weight in a distant band can pull a mark far out, and the centre too.", "The shares of the highest filled and the lowest empty state are means over any states that are degenerate with them. Those within 0.3 eV can differ, since a flatter band nearby can outweigh that state.", "The remaining notes are on the crystal's structure and ground state.", "The gap in r²SCAN+rVV10 is typically 20 to 30% too narrow, by our tests."], "caution": "Some of these results are doubtful; see the notes after them.", "values": {"filled_shells": {"K 3p": {"electrons_per_atom": 6.0, "centre_eV": -12.98, "lower_mark_eV": -13.4, "upper_mark_eV": -12.5}, "P 3p": {"electrons_per_atom": 2.8, "centre_eV": null, "lower_mark_eV": null, "upper_mark_eV": -4.3}, "S 3p": {"electrons_per_atom": 4.9, "centre_eV": -1.73, "lower_mark_eV": -5.0, "upper_mark_eV": -0.3}}, "shares_within_0.3_eV_of_the_valence_band_top_percent": {"S 3p": 98, "the rest": 2}, "shares_within_0.3_eV_of_the_conduction_band_bottom_percent": {"S 3p": 45, "P 3p": 2, "the rest": 52}, "shares_of_the_highest_filled_state_percent": {"S 3p": 99, "the rest": 1}, "shares_of_the_lowest_empty_state_percent": {"S 3p": 37, "P 3p": 1, "the rest": 62}}, "structure": {"cell": {"a": 8.944, "b": 10.445, "c": 9.019}, "sites": [["K", "4c", 0.1468, 0.25, 0.0866], ["K", "8d", 0.0478, 0.5422, 0.2969], ["P", "4c", 0.2206, 0.25, 0.5205], ["S", "4c", 0.0122, 0.25, 0.4231], ["S", "4c", 0.1995, 0.25, 0.7464], ["S", "8d", 0.1677, 0.5879, 0.9579]], "relaxed_in": "r²SCAN+rVV10", "starting_structure": "a measured one from the Crystallography Open Database"}, "ground_state": {"method": "r²SCAN+rVV10", "program": "our DFT code", "energy_above_hull_meV_per_atom": 0, "magnetic_order": "none"}, "notes_on_the_results": {"notes": ["Part of P 3p lies far down, among the s bands, which pull its lower mark down to −12.4 eV, and can pull its centre too, which comes out at −7.24 eV, so neither is given as a value.", "The highest energy at which K 3p holds most of the states is −12.69 eV, and the next band begins 0.50 eV above that.", "The rest of the states lies in shells that aren't named, such as most elements' outer s, or in no orbital, as between the atoms. At the conduction-band bottom it is so large that the named shells are a poor description. Most metals' empty p shells aren't projected on, so their neighbours' counts and shares take in part of that weight.", "The remaining notes are on the crystal's structure and ground state.", "Learned potentials relaxed some other structures of this formula and put them higher, and DFT didn't calculate them, so one may still be lower."]}, "run_times": {"this_property": ["Our DFT code, r²SCAN+rVV10 single point with density of states (32 atoms, 3×3×3 k-mesh, 252-point k-mesh for the density of states): 76 s on 16 vCPUs (AMD EPYC)."]}}